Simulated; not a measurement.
{"formula": "BP", "space_group": "F-43m", "property": "relaxed structure and ground state", "method": {"name": "SCAN", "program": "VASP 6.6.1", "in_general": "The crystal is relaxed with density functional theory in VASP, a plane-wave PAW code, using SCAN, a meta-GGA functional, with spin. DFT starts from a learned potential's guess (PET-MAD or PET-OMat) where that lies near the starting structure, and from the starting structure too where the guess goes far. A few collinear magnetic orders are tried wherever a moment survives, and the relaxation keeps the starting symmetry unless such an order lowers it. All this is at 0 K, for perfectly ordered crystals, without zero-point energy, spin–orbit coupling, a Hubbard U or long-range dispersion forces. VASP gives the energies, forces and stresses, and our own optimiser moves the atoms and the cell, with the stress corrected for the finite cutoff."}, "values": {"volume_Å3_per_atom": 11.58, "density_g_per_cm3": 3.0, "formation_energy_eV_per_atom": -0.501, "band_gap_eV": 1.53, "least_direct_gap_eV": 3.81, "magnetic_order": "none"}, "structure": {"cell": {"a": 4.525}, "sites": [["B", "4a", 0, 0, 0], ["P", "4c", 0.25, 0.25, 0.25]], "relaxed_in": "SCAN", "starting_structure": "a measured one from the Crystallography Open Database", "before_relaxation": {"space_group": "F-43m", "cell": {"a": 4.55}, "sites": [["B", "4a", 0, 0, 0], ["P", "4c", 0.25, 0.25, 0.25]]}}, "measured": ["Measured at an unlisted temperature: a = 4.538 Å (Wyckoff, Crystal Structures, volume 1, 1963; COD 9008835). The relaxed volume is 0.9% smaller.", "The calculation began from the structure of COD 1541726 (Nature (London) 179, 1075, 1957)."], "notes_on_the_results": {"notes": ["Relaxed BP: space group F-43m, 2 atoms in the primitive cell, 11.58 Å³ per atom, 3.00 g/cm³", "Neighbours: B has 4 P at 1.96 Å. P has 4 B at 1.96 Å.", "Formation energy: −0.501 eV per atom, from α-rhombohedral B (space group R-3m) and black P (space group Cmce; measured enthalpies usually start from red P or else from white P, which lies higher).", "Magnetism: no moments survive from a start with parallel spins.", "Band gap (SCAN): 1.53 eV, indirect, from Γ to a point near k = (0.82, 0, 0). The least direct gap is 3.81 eV, at Γ. Here k is in the reciprocal axes of the conventional cell."]}, "run_times": {"this_calculation": ["VASP, SCAN single point, 2 runs (2 atoms): 9 s (6×6×6 k-mesh, spin-polarised, light settings) and 10 s (10×10×10 k-mesh) on 4 vCPUs (AMD EPYC).", "The learned potential PET-OMat, finite-difference Hessian to precondition DFT's relaxation (2 atoms): 8 s on 4 vCPUs (AMD EPYC).", "VASP, SCAN relaxation (2 atoms, 6×6×6 k-mesh, 3 steps): 16 s on 4 vCPUs (AMD EPYC).", "VASP, SCAN single point with band energies (2 atoms, 7×7×7 k-mesh, bands at 116 k-points): 33 s on 4 vCPUs (AMD EPYC).", "Together these used 5.1 vCPU-minutes."]}}